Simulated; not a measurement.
{"title": "PH₃(g) → PH₂* + H*, at two bonded surface atoms (bare Si and bare C) on otherwise H-covered 4H-SiC(11-20)", "sort": "dissociative adsorption", "process": "epitaxy on 4H-SiC from the vapour, or its doping, pretreatment or contamination", "equation": "PH₃(g) → PH₂* + H*", "surface": "H-covered 4H-SiC(11-20): the unreconstructed a-plane. Each dangling bond bears H, except at the reacting site. The site is two bonded surface atoms (Si and C), which are bare. What it costs to uncover a site isn't counted. In the equation, * marks a group on the surface.", "molecules": ["phosphine"], "series": [{"series": "dissociative adsorption, as the face changes (reaction: PH₃(g) → PH₂* + H*; crystal: 4H-SiC; cover of the other sites: H)", "what_changes": "the face", "here": "(11-20), at two bonded surface atoms (bare Si and bare C)"}, {"series": "dissociative adsorption, as the reaction changes (crystal: 4H-SiC; face: (11-20); cover of the other sites: H; at two bonded surface atoms (bare Si and bare C))", "what_changes": "the reaction", "here": "PH₃(g) → PH₂* + H*"}], "method": {"slab": "The slab has 5 atomic layers, and was built at the bulk's r²SCAN+rVV10 lattice constants. Its lowest layer is held, as is the underside's ending of H. The top's reconstruction and cover were chosen, and weren't tested against others. For this record DFT relaxed all but the 32 held atoms of the slab's 110 (Si₄₀C₄₀H₃₀), in a periodic cell of 10.65 by 10.07 Å at 90° (1.07 nm²) that is 22.5 Å high.", "dft": "Plane-wave PAW DFT in our DFT code, with a cutoff of 510 eV (around which the plane waves fade out), a 2×2 mesh of k-points shifted from Γ by 0.5 and 0.5 of a step, Gaussian smearing of 0.02 eV and a dipole correction. Each gas is one molecule in a box, at the same cutoff. Structures were converged on r²SCAN+rVV10's own forces, to 0.03 eV/Å unless a doubt says otherwise, by our optimiser, in which a learned potential only chooses the next point. Each energy is then a single point with a search for lower electronic states, magnetic ones included. The values in HSE06-D3(BJ), rev-vdW-DF2, RPBE and ωB97M-V are such single points on r²SCAN+rVV10's structures, and not those methods' own minima or saddles. RPBE has no dispersion term, so can put a state that dispersion binds, as it does a large adsorbed molecule, far too high. The values on a finer k-mesh are single points on the same structures. VASP 6.6.1 repeated r²SCAN+rVV10's single points, with its own PAW datasets and a cutoff of 600 eV.", "search": "Paths were searched with the potential PET-MAD (PET-MAD-S 1.6, learned from r²SCAN without spin), with D3(BJ) added. From 2 choices of reacting atoms it relaxed 97 poses with the bonds half made, tried to climb from 8 of them to saddles, and drove the bonds from 10 other starts, and found 11 paths, repeats included. The choices were of these sorts: PH₂ goes to the Si atom and H to the C atom; PH₂ goes to the C atom and H to the Si atom. 3 of the lowest paths were then tried in DFT. The record gives one that runs downhill from the gas if there is one, and otherwise the lowest, preferring those without side reactions. Each saddle has a negative curvature in DFT, and was followed down on both sides. A lower path, or another reaction altogether, may exist. Any barrier between the gas and the path's start wasn't searched for in DFT.", "zero_point_terms": "They are harmonic, from the vibrations of 15 atoms at and around the reacting bonds, with all the others held. Each is for r²SCAN+rVV10's own states, and needn't suit a method whose value is between others.", "warnings": "The optimiser's points go through the program's interface for dynamics, which can warn of a trajectory's energy whenever the search jumps to an unrelated structure. A real change of electronic state at a given structure shows against its single point, and is then listed as a doubt."}, "known_errors": ["This sort of step missed our check against measurements. Against 3 measured activation energies of hydrides' and HCl's sticking on Si(001) and Ge(001), with zero-point terms added and the lowest of our mechanisms for each, r²SCAN+rVV10 was off by 0.33 eV on average (98% of their mean size), and too low in each. On the same structures the error was 0.26 eV (77%) in HSE06-D3(BJ), 0.21 eV (62%) in rev-vdW-DF2, 0.19 eV (57%) in RPBE. An apparent activation energy of sticking is only a rough measure of the saddle's energy from the gas.", "In 94 random steps of this kind, a second search with two to four times the tries found a path more than 0.1 eV lower, or one with no barrier, in 6, where barriers averaged 1.0 eV. Six slower ones hadn't ended, and neither search can find a mechanism that wasn't among its routes.", "On our structures, mostly of non-metals, VASP's single points repeated 133 of r²SCAN+rVV10's barriers to 0.008 eV on average (1% of their mean size), and 159 reaction energies to 0.012 eV (1%). A finer k-mesh moved such values by under 0.01 eV on average (under 1%), and by 0.17 eV at most.", "Energies are electronic ones, extrapolated to no smearing, with no zero-point, thermal or entropy terms and no spin–orbit coupling. They hold for this slab and coverage, and the slab's size wasn't varied for this case."], "reacting_bonds": {"site_and_mechanism": "PH₂ goes to the Si atom and H to the C atom", "bonds_to_form": ["P111–Si9", "H112–C8"], "bonds_to_break": ["P111–H112"]}, "outcome": "One saddle was found on the path.", "values": [{"quantity": "barrier", "definition": "The energy of the saddle less that of the path's start.", "eV": {"r²SCAN+rVV10": 0.59, "HSE06-D3(BJ)": 0.6, "rev-vdW-DF2": 0.54, "RPBE": 0.55, "ωB97M-V": 0.73, "r²SCAN+rVV10 on a finer k-mesh": 0.59, "r²SCAN+rVV10 in VASP": 0.59}, "agreement": "The slab's 4 methods with dispersion span 0.19 eV, or 32% of r²SCAN+rVV10's value.", "zero_point_term_to_add_eV": {"r²SCAN+rVV10": -0.1}}, {"quantity": "saddle's energy from the gas", "definition": "The energy of the saddle less that of the reactants apart. It's negative where the saddle lies below the gas's level.", "eV": {"r²SCAN+rVV10": -0.32, "HSE06-D3(BJ)": -0.48, "rev-vdW-DF2": -0.25, "RPBE": 0.32, "ωB97M-V": -0.13, "r²SCAN+rVV10 on a finer k-mesh": -0.32, "r²SCAN+rVV10 in VASP": -0.34}, "agreement": "The slab's 4 methods with dispersion agree on the sign, and span 0.35 eV, or 109% of r²SCAN+rVV10's value. RPBE, without dispersion, has the opposite sign to r²SCAN+rVV10.", "zero_point_term_to_add_eV": {"r²SCAN+rVV10": 0.0}}, {"quantity": "reverse barrier", "definition": "The energy of the saddle less that of the path's end.", "eV": {"r²SCAN+rVV10": 2.73, "HSE06-D3(BJ)": 2.77, "rev-vdW-DF2": 2.62, "RPBE": 2.58, "ωB97M-V": 2.98, "r²SCAN+rVV10 on a finer k-mesh": 2.73, "r²SCAN+rVV10 in VASP": 2.73}, "agreement": "The slab's 4 methods with dispersion span 0.36 eV, or 13% of r²SCAN+rVV10's value.", "zero_point_term_to_add_eV": {"r²SCAN+rVV10": -0.16}}, {"quantity": "adsorption energy", "definition": "The energy of the path's start less that of the reactants apart. It's negative where the gas binds. In that state Si9–P111 formed already, though none of the step's bonds has parted. Only places near the reacting sites were searched.", "eV": {"r²SCAN+rVV10": -0.92, "HSE06-D3(BJ)": -1.08, "rev-vdW-DF2": -0.8, "RPBE": -0.23, "ωB97M-V": -0.87, "r²SCAN+rVV10 on a finer k-mesh": -0.92, "r²SCAN+rVV10 in VASP": -0.92}, "agreement": "The slab's 4 methods with dispersion agree on the sign, and span 0.28 eV, or 30% of r²SCAN+rVV10's value. RPBE, without dispersion, has the same sign as r²SCAN+rVV10.", "zero_point_term_to_add_eV": {"r²SCAN+rVV10": 0.1}}, {"quantity": "reaction energy", "definition": "The energy of the path's end less that of the reactants apart. It's negative where the step releases energy. The product is the minimum in which this path ends, and may not be the lowest.", "eV": {"r²SCAN+rVV10": -3.05, "HSE06-D3(BJ)": -3.26, "rev-vdW-DF2": -2.88, "RPBE": -2.26, "ωB97M-V": -3.11, "r²SCAN+rVV10 on a finer k-mesh": -3.05, "r²SCAN+rVV10 in VASP": -3.07}, "agreement": "The slab's 4 methods with dispersion agree on the sign, and span 0.38 eV, or 12% of r²SCAN+rVV10's value. RPBE, without dispersion, has the same sign as r²SCAN+rVV10.", "zero_point_term_to_add_eV": {"r²SCAN+rVV10": 0.16}}, {"quantity": "reaction energy to the lowest product found", "definition": "The same equation's energy, to the lowest product of a separate search over sites and conformers, which a learned potential proposed and DFT relaxed. No path to that product was calculated. This case's series take this value. Its route or site, before it relaxed: PH₂ goes to the Si atom and H to the C atom. In it C8 is bonded to H112, Si6, Si9 and Si26; Si9 is bonded to C8, C11, C23 and P111; P111 is bonded to H114, H113 and Si9; H112 is bonded to C8.", "eV": {"r²SCAN+rVV10": -3.14, "HSE06-D3(BJ)": -3.36, "rev-vdW-DF2": -2.96, "RPBE": -2.34, "ωB97M-V": -3.22, "r²SCAN+rVV10 on a finer k-mesh": -3.14, "r²SCAN+rVV10 in VASP": -3.16}, "agreement": "The slab's 4 methods with dispersion agree on the sign, and span 0.40 eV, or 13% of r²SCAN+rVV10's value. RPBE, without dispersion, has the same sign as r²SCAN+rVV10."}], "rate_constants": {"about": "log₁₀ of rates in s⁻¹ over one saddle at one site, by harmonic transition-state theory. Each takes its method's energies, and r²SCAN+rVV10's quantum vibrations of the atoms that the zero-point terms cover, with those under 50 cm⁻¹ raised to that. The spread is that of the methods with dispersion. It isn't the whole error, since tunnelling, other paths, anharmonic motion and the other atoms' entropy are left out. None is given where a barrier is too low for the theory, or from a molecule that the method binds by under 3kT. They haven't been checked against measurements, and aren't rates of growth or etching.", "tables": [{"of": "From the gas over the saddle. It's for a free site and an ideal gas at 1 Torr, and holds while adsorbed molecules mostly desorb again. None is given where they would mostly fill the site.", "rates": [{"celsius": 1100, "log10_per_second": {"r²SCAN+rVV10": 3.8, "HSE06-D3(BJ)": 4.4, "rev-vdW-DF2": 3.6, "RPBE": 1.5, "ωB97M-V": 3.2}, "spread_in_decades": 1.2}, {"celsius": 1350, "log10_per_second": {"r²SCAN+rVV10": 3.8, "HSE06-D3(BJ)": 4.3, "rev-vdW-DF2": 3.6, "RPBE": 1.8, "ωB97M-V": 3.2}, "spread_in_decades": 1.1}, {"celsius": 1600, "log10_per_second": {"r²SCAN+rVV10": 3.8, "HSE06-D3(BJ)": 4.2, "rev-vdW-DF2": 3.6, "RPBE": 2.0, "ωB97M-V": 3.3}, "spread_in_decades": 0.9}]}, {"of": "From the path's start over the saddle. The molecule can desorb instead, so this doesn't rank gases by how readily they react.", "rates": [{"celsius": 1100, "log10_per_second": {"r²SCAN+rVV10": 11.3, "HSE06-D3(BJ)": 11.3, "rev-vdW-DF2": 11.5, "RPBE": null, "ωB97M-V": 10.8}, "spread_in_decades": 0.7}, {"celsius": 1350, "log10_per_second": {"r²SCAN+rVV10": 11.6, "HSE06-D3(BJ)": 11.6, "rev-vdW-DF2": 11.8, "RPBE": null, "ωB97M-V": 11.2}, "spread_in_decades": 0.6}, {"celsius": 1600, "log10_per_second": {"r²SCAN+rVV10": 11.9, "HSE06-D3(BJ)": 11.8, "rev-vdW-DF2": 12.0, "RPBE": null, "ωB97M-V": 11.5}, "spread_in_decades": 0.5}]}, {"of": "Backwards from the path's end over the saddle.", "rates": [{"celsius": 1100, "log10_per_second": {"r²SCAN+rVV10": 4.3, "HSE06-D3(BJ)": 4.1, "rev-vdW-DF2": 4.7, "RPBE": 4.8, "ωB97M-V": 3.3}, "spread_in_decades": 1.4}, {"celsius": 1350, "log10_per_second": {"r²SCAN+rVV10": 5.8, "HSE06-D3(BJ)": 5.6, "rev-vdW-DF2": 6.1, "RPBE": 6.2, "ωB97M-V": 5.0}, "spread_in_decades": 1.1}, {"celsius": 1600, "log10_per_second": {"r²SCAN+rVV10": 6.9, "HSE06-D3(BJ)": 6.8, "rev-vdW-DF2": 7.2, "RPBE": 7.3, "ωB97M-V": 6.2}, "spread_in_decades": 1.0}]}]}, "states": {"about": "All of these are r²SCAN+rVV10's, unless a key names another method. An atom's number is its place in the cell, and a bonded neighbour is any atom within about 1.3 times the sum of the covalent radii, which at a saddle can be a mere contact. Energies count from the surface before the step, with any arriving gas far away. An imaginary wavenumber is from DFT's curvature along a direction that the optimiser's model gave, so its size is a lower limit. Stiff vibrations are the harmonic ones above 1300 cm⁻¹, of the atoms around the reacting bonds alone. A slab's gap and edges are those of the whole thin slab at its k-points, surface states and underside included, so they aren't the material's own. Those points omit Γ, so they can overstate even the slab's gap, and serve only to compare states. Where a molecule has no bound empty level, its LUMO is a state of its box. The dipole is the whole cell's, and is positive where its positive end is on top.", "in_order": [{"state": "the surface before the step", "is": "a minimum", "stiff_vibrations_per_cm": [2136, 2199, 3045], "bonded_neighbours_Å": {"C8": "Si9 1.73, Si6 1.82, Si26 1.84", "Si9": "C8 1.73, C11 1.83, C23 1.83"}, "bader_charges_e": {"C8": -2.76, "Si9": 2.71}, "gap_eV": {"r²SCAN+rVV10": 2.04, "HSE06-D3(BJ)": 2.71}, "band_edges_from_the_vacuum_eV": {"r²SCAN+rVV10": {"highest_filled": -5.06, "lowest_empty": -3.02}, "HSE06-D3(BJ)": {"highest_filled": -5.43, "lowest_empty": -2.73}}, "dipole_e_Å": -0.06}, {"state": "the arriving gas", "is": "a molecule of PH₃", "lengths_Å": {"P111–H112": 1.42}, "stiff_vibrations_per_cm": [2395, 2403, 2405], "bonded_neighbours_Å": {"P111": "H112 1.42, H113 1.42, H114 1.42", "H112": "P111 1.42"}, "bader_charges_e": {"P111": 1.52, "H112": -0.51}, "homo_lumo_gap_eV": {"r²SCAN+rVV10": 6.77, "HSE06-D3(BJ)": 6.92}}, {"state": "the path's start", "is": "a minimum", "energy_eV": -0.92, "lengths_Å": {"P111–Si9": 2.37, "H112–C8": 3.44, "P111–H112": 1.41}, "stiff_vibrations_per_cm": [2077, 2161, 2388, 2475, 2491, 3040], "bonded_neighbours_Å": {"C8": "Si9 1.76, Si6 1.81, Si26 1.83", "Si9": "C8 1.76, C23 1.86, C11 1.86, P111 2.37", "P111": "H113 1.40, H112 1.41, H114 1.42, Si9 2.37", "H112": "P111 1.41"}, "bader_charges_e": {"C8": -2.78, "Si9": 2.81, "P111": 1.5, "H112": -0.49, "sum over the atoms from the gas": 0.02}, "gap_eV": {"r²SCAN+rVV10": 2.91, "HSE06-D3(BJ)": 3.46}, "dipole_e_Å": 0.41}, {"state": "the saddle", "is": "a saddle", "energy_eV": -0.32, "lengths_Å": {"P111–Si9": 2.33, "H112–C8": 1.85, "P111–H112": 1.55}, "angles_deg": {"H112–P111–Si9": 70, "P111–H112–C8": 117}, "imaginary_wavenumber_per_cm": 999, "stiff_vibrations_per_cm": [1635, 2076, 2160, 2416, 2463, 3043], "bonded_neighbours_Å": {"C8": "Si9 1.80, Si6 1.82, Si26 1.83", "Si9": "C8 1.80, C23 1.85, C11 1.86, P111 2.33", "P111": "H113 1.41, H114 1.41, H112 1.55, Si9 2.33", "H112": "P111 1.55"}, "bader_charges_e": {"C8": -2.68, "Si9": 2.79, "P111": 0.85, "H112": 0.06, "sum over the atoms from the gas": -0.08}, "gap_eV": {"r²SCAN+rVV10": 2.97, "HSE06-D3(BJ)": 3.53}, "dipole_e_Å": 0.28}, {"state": "the path's end", "is": "a minimum", "energy_eV": -3.05, "lengths_Å": {"P111–Si9": 2.28, "H112–C8": 1.1, "P111–H112": 3.12}, "stiff_vibrations_per_cm": [2141, 2154, 2398, 2419, 3025, 3029], "bonded_neighbours_Å": {"C8": "H112 1.10, Si6 1.86, Si9 1.87, Si26 1.87", "Si9": "C8 1.87, C11 1.87, C23 1.90, P111 2.28", "P111": "H113 1.42, H114 1.42, Si9 2.28", "H112": "C8 1.10"}, "bader_charges_e": {"C8": -2.21, "Si9": 2.71, "P111": 0.46, "H112": 0.04, "sum over the atoms from the gas": -0.53}, "gap_eV": {"r²SCAN+rVV10": 3.92, "HSE06-D3(BJ)": 4.51}, "dipole_e_Å": -0.12}]}, "structures": {"about": "Positions in Å of the reacting groups and the atoms that hold them, with the vacuum along +z. The slab is periodic in its plane, so two bonded atoms may be printed a cell apart. The minima and saddles are r²SCAN+rVV10's.", "the path's start": "Si6 6.23 2.59 13.33; C8 6.21 4.40 13.33; Si9 4.59 5.07 13.20; C11 4.46 6.93 13.30; C23 3.53 4.40 11.83; Si26 7.10 5.03 11.86; P111 3.99 4.61 15.45; H112 4.70 5.59 16.18; H113 4.54 3.42 15.96; H114 2.75 4.64 16.13", "the saddle": "Si6 6.23 2.59 13.33; C8 6.21 4.41 13.32; Si9 4.54 5.06 13.22; C11 4.46 6.92 13.31; C23 3.53 4.40 11.82; Si26 7.11 5.03 11.85; P111 4.31 4.63 15.49; H112 5.81 4.67 15.11; H113 3.86 3.44 16.10; H114 3.73 5.62 16.32", "the path's end": "Si6 6.22 2.53 13.33; C8 6.21 4.39 13.30; Si9 4.47 5.07 13.39; C11 4.46 6.94 13.31; C23 3.55 4.41 11.86; Si26 7.11 5.04 11.80; P111 3.94 4.78 15.59; H112 6.73 4.73 14.20; H113 3.35 3.50 15.65; H114 2.71 5.48 15.60"}, "run_times": ["relaxations with the learned potential PET-MAD and D3(BJ) (110 atoms): 23 s on 8 vCPUs (AMD EPYC).", "search for the step's paths with the learned potential PET-MAD and D3(BJ) (114 atoms): 1,677 s on 16 vCPUs (AMD EPYC).", "r²SCAN+rVV10 relaxation in our DFT code, with the learned potential PET-MAD choosing the steps, 6 runs (110 to 114 atoms): 30 to 109 s each on 16 vCPUs (AMD EPYC, AMD EPYC 9755, Intel Xeon, Intel Xeon 6975P-C).", "r²SCAN+rVV10 single point in our DFT code, with a search for lower electronic states, 11 runs (110 to 114 atoms): 50 to 246 s each on 16 vCPUs (AMD EPYC, Intel Xeon).", "r²SCAN+rVV10 relaxation of a molecule in our DFT code, with the learned potential PET-MAD choosing the steps, 2 runs (4 atoms): 12 to 22 s each on 8 vCPUs (AMD EPYC).", "r²SCAN+rVV10 single point of a molecule in our DFT code, with a search for lower electronic states, 2 runs (4 atoms): 15 to 16 s each on 8 vCPUs (AMD EPYC).", "r²SCAN+rVV10 search for saddles and their ends in our DFT code, with the learned potential PET-MAD choosing the steps (114 atoms): 2,341 s on 16 vCPUs (Intel Xeon Platinum 8488C).", "search for the lowest product with the learned potential PET-MAD and D3(BJ) (114 atoms): 277 s on 16 vCPUs (AMD EPYC).", "rev-vdW-DF2 single point in our DFT code, with a search for lower electronic states, 2 runs (110 to 114 atoms): 33 to 36 s each on 16 vCPUs (AMD EPYC).", "RPBE single point in our DFT code, with a search for lower electronic states, 2 runs (110 to 114 atoms): 26 to 55 s each on 16 vCPUs (AMD EPYC, AMD EPYC 9755).", "HSE06-D3(BJ) single point in our DFT code, with a search for lower electronic states (114 atoms): 17 s on one H100.", "ωB97M-V single point in our DFT code, with a search for lower electronic states (114 atoms): 31 s on one H100.", "rev-vdW-DF2 single point of a molecule in our DFT code, with a search for lower electronic states (4 atoms): 9 s on 8 vCPUs (AMD EPYC).", "RPBE single point of a molecule in our DFT code, with a search for lower electronic states (4 atoms): 6 s on 8 vCPUs (AMD EPYC).", "HSE06-D3(BJ) single point of a molecule in our DFT code, with a search for lower electronic states (4 atoms): 10 s on 8 vCPUs (AMD EPYC).", "ωB97M-V single point of a molecule in our DFT code, with a search for lower electronic states (4 atoms): 29 s on 8 vCPUs (AMD EPYC).", "HSE06-D3(BJ) single point in our DFT code, with a search for lower electronic states (110 atoms): 19 s on one H200.", "ωB97M-V single point in our DFT code, with a search for lower electronic states (110 atoms): 35 s on one H200.", "rev-vdW-DF2 single points on 3 structures in our DFT code, with a search for lower electronic states (114 atoms): 169 s on 16 vCPUs (Intel Xeon).", "RPBE single points on 3 structures in our DFT code, with a search for lower electronic states (114 atoms): 89 s on 16 vCPUs (AMD EPYC).", "HSE06-D3(BJ) single points on 3 structures in our DFT code, with a search for lower electronic states (114 atoms): 1,098 s on 16 vCPUs (Intel Xeon).", "ωB97M-V single points on 3 structures in our DFT code, with a search for lower electronic states (114 atoms): 3,366 s on 16 vCPUs (Intel Xeon).", "r²SCAN+rVV10 single points on 3 structures in our DFT code, with a search for lower electronic states (114 atoms): 443 s on 16 vCPUs (AMD EPYC).", "r²SCAN+rVV10 force constants by finite differences in our DFT code, 4 runs (110 to 114 atoms): 304 to 1,099 s each on 16 vCPUs (AMD EPYC, Intel Xeon).", "r²SCAN+rVV10 force constants by finite differences in our DFT code (4 atoms): 36 s on 8 vCPUs (AMD EPYC)."]}